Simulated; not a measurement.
{"material": "amorphous SiO₂/largely crystalline HfO₂ with an oxide layer of 50% Ta and 50% Tl", "family": "dipole layers between amorphous silica and largely crystalline hafnia", "design": {"dopant": "Tl", "codopant": "Ta", "share": 50}, "added_cations_1e14_per_cm2": {"Ta": 3.63, "Tl": 3.63}, "method": "Learned potentials made this structure. NEP89 quenched the two films, and PET-MAD relaxed them, and then, with every mass set to 25 u, melted the middle of the stack at 5000 K, held it at 3200 K for 4.5 ps, cooled it to 1400 K in 9 ps and then to 100 K, and relaxed it. r²SCAN at 500 eV (PAW, Γ point, dipole correction) then relaxed it for up to 12 steps, towards 0.12 eV/Å. Atoms tagged 0 stayed where the potentials put them, and those tagged 2 moved as one body. The undoped stacks' and crystalline oxides' values were calculated beforehand in the DFT code, with the same PAW files. A threshold shift is the vacuum step of a blank, which is the same stack with a layer of HfO₂, less this stack's.", "check_against_measurements": "This method missed its check: for six elements, differences between mean shifts were 0.32 V off, where 0.25 was allowed and predicting no change gives 0.44. That supports a large change's direction, and not its size. The other quantities are unchecked. No measured shift was compared for Tl.", "limits": "There is no silicon channel, gate metal or fixed charge, and the layer was put at the interface by hand. The potentials have no explicit long-range electrostatics. PET-MAD's energies favour large dipoles more than r²SCAN's do, so it probably exaggerates differences between layers. The slab's free faces can set its gap. The melt's height is fixed by an assumed volume for each oxide, which the added thickness mostly repeats.", "note": "This is one small glass. Its step scatters from glass to glass by 0.6 to 1.2 V, depending on the layer, so only the mean of many is a prediction. A state's shares are as the DFT code divides it among the atoms, and another division would give other shares.", "zero_of_the_shifts": "The blank only adds HfO₂ to HfO₂, which should shift nothing, yet its vacuum step lies 0.26 ± 0.05 V from that of the stack with no layer, for an unknown cause. So the zero of these shifts is unsure by about that much, and those from the blank were mostly more negative than the measured ones.", "threshold_shift_of_all_cells_V": {"mean": -0.627, "standard_error": 0.073, "cells": 128, "mean_from_the_stack_with_no_layer": -0.362}, "r2SCAN": {"vacuum_step_hafnia_less_silica_eV": -1.007, "slab_gap_eV": 2.979, "highest_filled_state_shares": {"Si": 0.0, "O": 0.59, "Hf": 0.05, "Ta": 0.0, "Tl": 0.36}, "lowest_empty_state_shares": {"Si": 0.02, "O": 0.42, "Hf": 0.04, "Ta": 0.34, "Tl": 0.18}, "threshold_shift_V": -0.519, "largest_force_left_eV_per_angstrom": 0.083, "dopants": {"Ta": {"effective_coordination_number": 4.9, "oxygen_bond_angstrom": 1.917, "share_of_its_oxygens_on_Si": 0.58, "share_of_its_oxygens_on_Hf": 0.37}, "Tl": {"effective_coordination_number": 4.98, "oxygen_bond_angstrom": 2.775, "share_of_its_oxygens_on_Si": 0.22, "share_of_its_oxygens_on_Hf": 0.72}}, "Si_O_Si_bridges": 42, "oxygens_on_one_Si": 12, "O_O_bonds": 0}, "structure_from_the_learned_potentials": {"cell_angstrom": [10.5, 10.5, 30.0], "elements": "Si Si O O Si O Si O Si Si O O O O O O Si O O Si O O Si O O O O O Si O O O O Si O O Si Si O O Si O Si Si O O Si Si O O O O O O Si O O O O O O O Si O O Si O Si Si O O Si O O O Hf Hf O Hf Hf O Hf Hf O O O O O O Hf O O O O O O O O O Hf Hf O O O Hf Hf O O O Hf O O O O Hf O Hf O O Hf Hf O Hf Hf Hf Hf O O O O O Hf O Hf O O O O O Hf O O O Hf Ta O Tl O Ta O O O O O O Ta O Tl O Tl O O Tl Ta", "tags": "10101111000111100010000110110000000110011110001110101001110001100001000111221222111212212211122122212112111212222121112212112121112222112121112211111111111111111111", "positions_angstrom": [[10.036, 2.354, 12.493], [3.743, 7.962, 6.505], [7.656, 3.84, 14.068], [6.683, 7.696, 8.4], [8.189, 4.556, 12.703], [1.284, 7.793, 9.855], [6.112, 10.377, 12.634], [2.689, 5.594, 9.528], [7.82, 4.75, 7.558], [2.595, 2.684, 7.834], [5.491, 1.182, 6.671], [1.914, 9.727, 12.264], [5.01, 5.685, 13.154], [3.117, 1.34, 13.279], [6.199, 10.378, 10.997], [7.615, 5.301, 9.076], [2.109, 6.927, 8.814], [10.08, 1.79, 8.671], [6.01, 6.596, 10.844], [6.416, 6.373, 9.284], [4.412, 10.348, 8.633], [3.906, 3.559, 8.154], [4.159, 0.345, 7.097], [7.307, 9.388, 13.074], [4.583, 9.76, 12.913], [9.396, 4.462, 7.395], [9.941, 5.151, 15.081], [3.842, 0.748, 10.879], [6.806, 7.455, 6.788], [1.114, 6.364, 7.682], [6.284, 1.548, 9.168], [2.072, 2.208, 9.271], [2.573, 7.153, 5.653], [4.028, 4.717, 9.274], [5.128, 5.672, 8.622], [0.337, 1.655, 11.246], [0.083, 8.851, 9.6], [6.64, 1.864, 7.602], [7.368, 5.939, 6.533], [0.569, 7.434, 12.921], [0.445, 8.978, 12.429], [8.578, 6.089, 12.942], [8.485, 9.534, 14.16], [9.496, 8.738, 6.86], [3.752, 9.564, 6.205], [1.523, 3.654, 7.161], [3.324, 0.057, 12.263], [0.743, 1.354, 9.693], [4.526, 4.351, 10.792], [0.493, 5.216, 5.465], [6.902, 4.363, 11.752], [6.892, 3.44, 7.325], [0.654, 2.562, 13.731], [9.544, 8.254, 8.421], [1.056, 6.641, 6.09], [9.991, 9.026, 11.096], [10.022, 9.716, 13.567], [0.871, 10.264, 9.355], [3.296, 7.754, 8.069], [2.926, 1.389, 6.944], [8.011, 1.134, 7.205], [6.179, 2.289, 16.041], [4.085, 5.4, 14.461], [10.473, 7.84, 5.908], [5.292, 7.533, 6.172], [9.605, 1.288, 7.177], [10.063, 10.273, 6.795], [5.194, 0.53, 9.904], [0.107, 3.94, 6.457], [7.954, 8.522, 6.318], [10.096, 2.412, 6.068], [5.568, 5.253, 11.687], [0.434, 0.504, 18.868], [5.87, 2.239, 20.876], [2.009, 3.948, 22.718], [8.728, 0.446, 24.1], [4.695, 3.145, 17.148], [4.727, 7.452, 22.524], [3.482, 0.449, 24.109], [6.143, 2.198, 22.999], [0.666, 5.597, 20.824], [1.877, 5.488, 19.085], [9.662, 4.49, 17.023], [9.979, 3.951, 22.514], [5.052, 1.482, 18.384], [9.978, 0.45, 22.518], [4.778, 2.202, 24.476], [5.643, 9.331, 20.79], [4.728, 0.452, 22.522], [0.895, 5.699, 23.0], [3.195, 8.417, 20.047], [8.651, 5.791, 20.334], [8.989, 2.719, 16.113], [9.976, 7.45, 22.515], [2.008, 7.451, 22.72], [3.45, 5.637, 20.411], [10.026, 2.201, 24.474], [7.586, 9.2, 24.524], [7.585, 5.694, 24.529], [4.819, 7.407, 20.358], [6.142, 9.199, 23.002], [0.47, 3.754, 18.798], [8.852, 1.583, 13.207], [2.335, 2.199, 24.535], [7.161, 5.52, 18.959], [9.67, 0.309, 20.46], [1.095, 5.468, 17.062], [2.336, 9.199, 24.534], [6.079, 7.218, 18.8], [3.48, 7.449, 24.111], [7.257, 0.448, 22.708], [4.728, 3.956, 22.524], [2.007, 0.449, 22.721], [2.919, 2.352, 16.05], [0.895, 2.198, 23.003], [8.679, 2.025, 20.578], [4.565, 3.934, 20.396], [5.974, 5.563, 20.858], [10.027, 9.195, 24.474], [8.731, 7.445, 24.101], [9.623, 3.791, 20.39], [7.584, 2.196, 24.523], [1.767, 9.216, 19.058], [9.87, 7.422, 20.441], [0.894, 9.198, 23.003], [1.895, 2.101, 19.372], [7.258, 3.949, 22.709], [2.274, 8.924, 17.077], [3.092, 3.663, 18.634], [0.653, 9.229, 20.895], [7.254, 7.447, 22.716], [3.48, 3.948, 24.11], [10.026, 5.696, 24.471], [8.731, 3.946, 24.099], [8.423, 3.821, 18.67], [8.751, 9.06, 20.015], [4.777, 5.7, 24.486], [3.335, 2.275, 20.77], [2.334, 5.699, 24.53], [4.709, 0.676, 20.342], [3.173, 6.567, 17.954], [5.651, 4.192, 18.593], [4.779, 9.201, 24.48], [6.14, 5.696, 23.007], [7.616, 2.097, 14.782], [3.286, 6.721, 14.996], [7.699, 8.587, 17.513], [6.262, 1.229, 13.508], [2.409, 2.681, 14.3], [0.654, 2.236, 20.908], [8.412, 6.004, 17.402], [8.198, 0.165, 15.282], [0.682, 7.392, 18.91], [8.503, 8.056, 14.863], [0.5, 7.6, 15.604], [9.827, 6.799, 14.28], [2.96, 0.372, 19.198], [4.597, 10.151, 16.49], [9.498, 3.813, 12.061], [0.16, 0.544, 16.141], [2.921, 4.384, 13.815], [4.689, 4.609, 15.71], [7.598, 1.503, 18.272], [2.12, 7.088, 16.47]]}, "structure_after_r2SCAN": {"cell_angstrom": [10.5, 10.5, 30.0], "elements": "Si Si O O Si O Si O Si Si O O O O O O Si O O Si O O Si O O O O O Si O O O O Si O O Si Si O O Si O Si Si O O Si Si O O O O O O Si O O O O O O O Si O O Si O Si Si O O Si O O O Hf Hf O Hf Hf O Hf Hf O O O O O O Hf O O O O O O O O O Hf Hf O O O Hf Hf O O O Hf O O O O Hf O Hf O O Hf Hf O Hf Hf Hf Hf O O O O O Hf O Hf O O O O O Hf O O O Hf Ta O Tl O Ta O O O O O O Ta O Tl O Tl O O Tl Ta", "tags": "10101111000111100010000110110000000110011110001110101001110001100001000111221222111212212211122122212112111212222121112212112121112222112121112211111111111111111111", "positions_angstrom": [[10.193, 2.125, 12.474], [3.743, 7.962, 6.505], [7.731, 3.489, 13.917], [6.683, 7.696, 8.4], [8.268, 4.279, 12.598], [1.295, 7.781, 9.855], [6.272, 10.037, 12.462], [2.696, 5.597, 9.531], [7.82, 4.75, 7.558], [2.595, 2.684, 7.834], [5.491, 1.182, 6.671], [2.047, 9.425, 12.187], [5.254, 5.439, 13.145], [3.259, 0.864, 13.409], [6.315, 10.159, 10.825], [7.615, 5.301, 9.076], [2.109, 6.927, 8.814], [10.08, 1.79, 8.671], [6.072, 6.51, 10.862], [6.416, 6.373, 9.284], [4.412, 10.348, 8.633], [3.906, 3.559, 8.154], [4.159, 0.345, 7.097], [7.474, 9.04, 12.882], [4.755, 9.378, 12.725], [9.396, 4.462, 7.395], [10.144, 4.781, 14.882], [3.962, 0.619, 10.939], [6.806, 7.455, 6.788], [1.114, 6.364, 7.682], [6.284, 1.548, 9.168], [2.072, 2.208, 9.271], [2.573, 7.153, 5.653], [4.028, 4.717, 9.274], [5.128, 5.672, 8.622], [0.48, 1.461, 11.22], [0.093, 8.83, 9.583], [6.64, 1.864, 7.602], [7.368, 5.939, 6.533], [0.664, 7.132, 12.754], [0.563, 8.704, 12.356], [8.661, 5.806, 12.858], [8.587, 9.149, 14.047], [9.496, 8.738, 6.86], [3.752, 9.564, 6.205], [1.523, 3.654, 7.161], [3.469, -0.259, 12.232], [0.774, 1.297, 9.644], [4.565, 4.296, 10.756], [0.493, 5.216, 5.465], [7.006, 4.166, 11.592], [6.892, 3.44, 7.325], [0.82, 2.312, 13.692], [9.544, 8.254, 8.421], [1.056, 6.641, 6.09], [10.044, 8.96, 11.091], [10.165, 9.355, 13.566], [0.886, 10.219, 9.262], [3.296, 7.754, 8.069], [2.926, 1.389, 6.944], [8.011, 1.134, 7.205], [6.339, 1.859, 15.88], [4.304, 5.015, 14.379], [10.473, 7.84, 5.908], [5.292, 7.533, 6.172], [9.605, 1.288, 7.177], [10.063, 10.273, 6.795], [5.26, 0.456, 9.888], [0.107, 3.94, 6.457], [7.954, 8.522, 6.318], [10.096, 2.412, 6.068], [5.699, 5.1, 11.628], [0.796, 0.017, 18.704], [6.261, 1.742, 20.697], [2.417, 3.448, 22.555], [9.137, -0.053, 23.937], [4.939, 2.743, 17.022], [5.135, 6.952, 22.362], [3.89, -0.051, 23.947], [6.551, 1.698, 22.837], [1.062, 5.127, 20.657], [2.241, 4.993, 18.915], [9.933, 4.051, 16.83], [10.388, 3.451, 22.351], [5.319, 1.043, 18.224], [10.386, -0.05, 22.355], [5.186, 1.702, 24.313], [6.014, 8.839, 20.629], [5.136, -0.047, 22.359], [1.304, 5.199, 22.837], [3.579, 7.876, 19.798], [9.042, 5.329, 20.156], [9.178, 2.334, 15.911], [10.385, 6.95, 22.352], [2.416, 6.951, 22.557], [3.841, 5.16, 20.222], [10.434, 1.702, 24.311], [7.994, 8.7, 24.361], [7.994, 5.195, 24.366], [5.201, 6.924, 20.205], [6.551, 8.699, 22.839], [0.843, 3.252, 18.649], [9.044, 1.251, 13.118], [2.743, 1.699, 24.372], [7.512, 5.044, 18.809], [10.059, -0.168, 20.314], [1.328, 4.992, 16.89], [2.744, 8.7, 24.372], [6.438, 6.738, 18.636], [3.888, 6.949, 23.949], [7.666, -0.051, 22.545], [5.136, 3.456, 22.361], [2.416, -0.051, 22.559], [3.052, 2.036, 16.037], [1.303, 1.699, 22.84], [9.071, 1.539, 20.408], [4.945, 3.447, 20.246], [6.37, 5.065, 20.697], [10.435, 8.695, 24.311], [9.14, 6.945, 23.938], [10.005, 3.306, 20.222], [7.993, 1.696, 24.36], [2.131, 8.741, 18.898], [10.261, 6.941, 20.285], [1.302, 8.698, 22.84], [2.269, 1.607, 19.219], [7.666, 3.449, 22.547], [2.546, 8.497, 16.906], [3.438, 3.212, 18.532], [1.054, 8.726, 20.733], [7.663, 6.947, 22.553], [3.888, 3.449, 23.948], [10.435, 5.196, 24.308], [9.139, 3.446, 23.936], [8.785, 3.359, 18.526], [9.135, 8.582, 19.905], [5.186, 5.2, 24.323], [3.714, 1.793, 20.621], [2.743, 5.2, 24.368], [5.076, 0.192, 20.188], [3.446, 6.076, 17.712], [6.005, 3.72, 18.428], [5.188, 8.702, 24.318], [6.549, 5.197, 22.844], [7.78, 1.732, 14.628], [3.405, 6.296, 14.846], [8.098, 8.125, 17.415], [6.419, 0.877, 13.342], [2.58, 2.326, 14.278], [1.04, 1.724, 20.752], [8.683, 5.536, 17.196], [8.257, -0.219, 15.148], [1.026, 6.918, 18.706], [8.602, 7.678, 14.757], [0.628, 7.219, 15.523], [9.979, 6.461, 14.16], [3.316, -0.134, 19.107], [4.993, 9.719, 16.319], [9.595, 3.541, 11.993], [0.355, 0.031, 16.02], [3.244, 3.934, 13.678], [4.926, 4.253, 15.635], [7.873, 1.05, 18.138], [2.291, 6.669, 16.342]]}, "run_times": ["melt and quench of 2 cells with the learned potential PET-MAD, 64 runs (164 atoms): 2,117 to 5,622 s each on 4 vCPUs (AMD EPYC, Intel Xeon).", "r²SCAN relaxation, 128 runs (164 atoms): 115 to 777 s each on 16 vCPUs (AMD EPYC, Intel Xeon).", "HSE06 single point, 4 runs (164 atoms): 643 to 810 s each on 16 vCPUs (AMD EPYC)."]}